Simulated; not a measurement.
{"series": "Ions by the loss of F from MoH₄₋ₙFₙ, in the gas", "what_changes": "the number of H ligands that F replaces, n", "about": "These values are gathered from the members' own records, and the series may have further members that aren't given here. A pair of members is compared in the methods that have both. The methods disagree on it if two put it in opposite orders, each by more than any stated margin, and it's otherwise too close to tell if one is within that margin. Signs are counted likewise. A percentage is null where the mean size is within the margin. Agreement between methods doesn't show that they're right.", "quantities": [{"quantity": "the threshold at 0 K of dissociative attachment, with the electron on what is lost, in eV", "methods_and_checks": ["A threshold is the least energy that an electron has to bring for the parts at rest, with no barrier or resonance calculated, and a negative one means that the step gives out energy. Single points in PySCF, in a triple-zeta basis with diffuse functions (quadruple zeta for CCSD(T)), on ωB97X-D3(BJ) structures, with a shared spin–orbit shift and, unless the value is vertical, zero-point energy. A member may never have been made. Each ion has the lowest form that any start reached. Other isomers weren't searched for, and may lie lower. Thresholds of attachment aren't checked against measurements."], "members": [{"member": "e⁻ + MoH2F2 → MoH2F + F⁻", "note": "The singlet of MoH2F2 lies too close to its triplet to be sure of its spin.", "ωB97M-V": 2.03, "PBE0-D3(BJ)": 2.03, "r²SCAN-D4": 2.16, "B2GP-PLYP-D3(BJ)": 2.02, "CCSD(T)": 2.03}, {"member": "e⁻ + MoHF3 → MoHF2 + F⁻", "ωB97M-V": 1.84, "PBE0-D3(BJ)": 1.88, "r²SCAN-D4": 2.07, "B2GP-PLYP-D3(BJ)": 1.84, "CCSD(T)": 1.83}, {"member": "e⁻ + MoF4 → MoF3 + F⁻", "ωB97M-V": 1.15, "PBE0-D3(BJ)": 1.22, "r²SCAN-D4": 1.42, "B2GP-PLYP-D3(BJ)": 1.16, "CCSD(T)": 1.11}], "agreement": {"margin": 0.05, "all methods": {"on_each_member's_sign": {"agree": 3, "disagree": 0}, "on_each_pair's_order": {"agree": 3, "disagree": 0}}, "PBE0-D3(BJ) against ωB97M-V": {"on_each_member's_sign": {"agree": 3, "disagree": 0}, "on_each_pair's_order": {"agree": 3, "disagree": 0}, "mean_difference": 0.0367, "mean_absolute_difference_as_percent_of_the_mean_size": 2.2, "mean_absolute_difference_in_changes_between_members_as_percent_of_their_mean_size": 8.0}, "r²SCAN-D4 against ωB97M-V": {"on_each_member's_sign": {"agree": 3, "disagree": 0}, "on_each_pair's_order": {"agree": 3, "disagree": 0}, "mean_difference": 0.21, "mean_absolute_difference_as_percent_of_the_mean_size": 12.5, "mean_absolute_difference_in_changes_between_members_as_percent_of_their_mean_size": 15.9}, "B2GP-PLYP-D3(BJ) against ωB97M-V": {"on_each_member's_sign": {"agree": 3, "disagree": 0}, "on_each_pair's_order": {"agree": 3, "disagree": 0}, "mean_difference": 0.0, "mean_absolute_difference_as_percent_of_the_mean_size": 0.4, "mean_absolute_difference_in_changes_between_members_as_percent_of_their_mean_size": 2.3}, "CCSD(T) against ωB97M-V": {"on_each_member's_sign": {"agree": 3, "disagree": 0}, "on_each_pair's_order": {"agree": 3, "disagree": 0}, "mean_difference": -0.0167, "mean_absolute_difference_as_percent_of_the_mean_size": 1.0, "mean_absolute_difference_in_changes_between_members_as_percent_of_their_mean_size": 4.5}}}, {"quantity": "the threshold at 0 K of dissociative ionisation, in eV", "methods_and_checks": ["A threshold is the least energy that an electron has to bring for the parts at rest, with no barrier or resonance calculated, and a negative one means that the step gives out energy. Single points in PySCF, in a triple-zeta basis with diffuse functions (quadruple zeta for CCSD(T)), on ωB97X-D3(BJ) structures, with a shared spin–orbit shift and, unless the value is vertical, zero-point energy. A member may never have been made. Each ion has the lowest form that any start reached. Other isomers weren't searched for, and may lie lower. The check that follows covers only the members that are marked as within it. On 16 measured thresholds of dissociative ionisation (of halomethanes, three hydrides and three carbonyls), ωB97M-V is off by a mean of 0.25 eV (2.1%), which passes the limit of 3% that was set beforehand, as do its trends."], "members": [{"member": "e⁻ + MoH2F2 → MoH2F⁺ (rearranged) + F + 2 e⁻", "note": "MoH2F⁺ has 1 new H–H contact at a bonding distance (0.77 Å). So this value isn't comparable with an intact ion's. The singlet of MoH2F2 lies too close to its triplet to be sure of its spin.", "ωB97M-V": 13.5, "PBE0-D3(BJ)": 13.44, "r²SCAN-D4": 13.88, "B2GP-PLYP-D3(BJ)": 13.46, "CCSD(T)": 13.52}, {"member": "e⁻ + MoHF3 → MoHF2⁺ + F + 2 e⁻", "ωB97M-V": 14.21, "PBE0-D3(BJ)": 14.14, "r²SCAN-D4": 14.25, "B2GP-PLYP-D3(BJ)": 14.18, "CCSD(T)": 14.18}, {"member": "e⁻ + MoF4 → MoF3⁺ + F + 2 e⁻", "ωB97M-V": 14.03, "PBE0-D3(BJ)": 13.97, "r²SCAN-D4": 14.02, "B2GP-PLYP-D3(BJ)": 14.01, "CCSD(T)": 14.01}], "agreement": {"margin": 0.05, "all methods": {"on_each_member's_sign": {"agree": 3, "disagree": 0}, "on_each_pair's_order": {"agree": 3, "disagree": 0}}, "PBE0-D3(BJ) against ωB97M-V": {"on_each_member's_sign": {"agree": 3, "disagree": 0}, "on_each_pair's_order": {"agree": 3, "disagree": 0}, "mean_difference": -0.0633, "mean_absolute_difference_as_percent_of_the_mean_size": 0.5, "mean_absolute_difference_in_changes_between_members_as_percent_of_their_mean_size": 1.4}, "r²SCAN-D4 against ωB97M-V": {"on_each_member's_sign": {"agree": 3, "disagree": 0}, "on_each_pair's_order": {"agree": 3, "disagree": 0}, "mean_difference": 0.137, "mean_absolute_difference_as_percent_of_the_mean_size": 1.0, "mean_absolute_difference_in_changes_between_members_as_percent_of_their_mean_size": 54.9}, "B2GP-PLYP-D3(BJ) against ωB97M-V": {"on_each_member's_sign": {"agree": 3, "disagree": 0}, "on_each_pair's_order": {"agree": 3, "disagree": 0}, "mean_difference": -0.03, "mean_absolute_difference_as_percent_of_the_mean_size": 0.2, "mean_absolute_difference_in_changes_between_members_as_percent_of_their_mean_size": 2.8}, "CCSD(T) against ωB97M-V": {"on_each_member's_sign": {"agree": 3, "disagree": 0}, "on_each_pair's_order": {"agree": 3, "disagree": 0}, "mean_difference": -0.01, "mean_absolute_difference_as_percent_of_the_mean_size": 0.2, "mean_absolute_difference_in_changes_between_members_as_percent_of_their_mean_size": 7.0}}}, {"quantity": "the threshold at 0 K of dissociative attachment, with the electron on what remains, in eV", "methods_and_checks": ["A threshold is the least energy that an electron has to bring for the parts at rest, with no barrier or resonance calculated, and a negative one means that the step gives out energy. Single points in PySCF, in a triple-zeta basis with diffuse functions (quadruple zeta for CCSD(T)), on ωB97X-D3(BJ) structures, with a shared spin–orbit shift and, unless the value is vertical, zero-point energy. A member may never have been made. Each ion has the lowest form that any start reached. Other isomers weren't searched for, and may lie lower. Thresholds of attachment aren't checked against measurements."], "members": [{"member": "e⁻ + MoH2F2 → MoH2F⁻ + F", "note": "The singlet of MoH2F2 lies too close to its triplet to be sure of its spin.", "ωB97M-V": 3.95, "PBE0-D3(BJ)": 3.84, "r²SCAN-D4": 4.08, "B2GP-PLYP-D3(BJ)": 3.99, "CCSD(T)": 3.86}, {"member": "e⁻ + MoHF3 → MoHF2⁻ + F", "ωB97M-V": 3.85, "PBE0-D3(BJ)": 3.77, "r²SCAN-D4": 4.06, "B2GP-PLYP-D3(BJ)": 3.87, "CCSD(T)": 3.78}, {"member": "e⁻ + MoF4 → MoF3⁻ + F", "note": "The triplet of MoF3⁻ lies too close to its quintet to be sure of its spin.", "ωB97M-V": 3.3, "PBE0-D3(BJ)": 3.24, "r²SCAN-D4": 3.53, "B2GP-PLYP-D3(BJ)": 3.29, "CCSD(T)": 3.18}], "agreement": {"margin": 0.05, "all methods": {"on_each_member's_sign": {"agree": 3, "disagree": 0}, "on_each_pair's_order": {"agree": 2, "disagree": 0, "too_close_to_tell": 1}}, "PBE0-D3(BJ) against ωB97M-V": {"on_each_member's_sign": {"agree": 3, "disagree": 0}, "on_each_pair's_order": {"agree": 3, "disagree": 0}, "mean_difference": -0.0833, "mean_absolute_difference_as_percent_of_the_mean_size": 2.3, "mean_absolute_difference_in_changes_between_members_as_percent_of_their_mean_size": 7.7}, "r²SCAN-D4 against ωB97M-V": {"on_each_member's_sign": {"agree": 3, "disagree": 0}, "on_each_pair's_order": {"agree": 2, "disagree": 0, "too_close_to_tell": 1}, "mean_difference": 0.19, "mean_absolute_difference_as_percent_of_the_mean_size": 5.1, "mean_absolute_difference_in_changes_between_members_as_percent_of_their_mean_size": 15.4}, "B2GP-PLYP-D3(BJ) against ωB97M-V": {"on_each_member's_sign": {"agree": 3, "disagree": 0}, "on_each_pair's_order": {"agree": 3, "disagree": 0}, "mean_difference": 0.0167, "mean_absolute_difference_as_percent_of_the_mean_size": 0.6, "mean_absolute_difference_in_changes_between_members_as_percent_of_their_mean_size": 7.7}, "CCSD(T) against ωB97M-V": {"on_each_member's_sign": {"agree": 3, "disagree": 0}, "on_each_pair's_order": {"agree": 3, "disagree": 0}, "mean_difference": -0.0933, "mean_absolute_difference_as_percent_of_the_mean_size": 2.5, "mean_absolute_difference_in_changes_between_members_as_percent_of_their_mean_size": 7.7}}}]}